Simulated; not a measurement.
{"formula": "Mg5Pt6Zn", "space_group": "Immm", "property": "orbital make-up of the electronic states", "method": {"name": "r²SCAN, with Löwdin's projections of the states", "program": "our DFT code", "known_error": "In our tests on 61 crystals, our DFT code and VASP agreed within 0.05 eV on a centre and 1 point on a share nine times in ten, but another choice of orbitals often changes a share by 10 to 60% of itself, and typically moves a centre by 0.1 eV, or by 0.3 for an early metal's d and 0.7 for a metal's p."}, "notes": ["Our DFT code projects the states on free atoms' orbitals, made orthogonal by Löwdin's method, and our own script averages over energy, so counts and shares are approximate.", "A shell's centre is the mean energy of the middle 80% of its filled states, over all its element's atoms, and its marks are the means around their 10% and 90% points. Its count includes its share of the bonds, so a formally empty shell has one too.", "In our tests against measurement (in arXiv:1505.05245 and arXiv:2007.11150), r²SCAN put the d states of Zn and Cd 1.6 to 3.2 eV too high.", "Energies are from the Fermi level, and states are counted down to −12 eV, or −17 for Zn 3d. A shell may have gaps between its marks, so its centre is a mean and needn't be a level. Weight in a distant band can pull a mark far out, and the centre too.", "Densities of states are of both spins, and are converged to about 5%, except beside narrow peaks and in dips. Those at the Fermi level are averaged over about 0.1 eV, so beside a steep edge they take in its tail.", "These states are calculated without spin–orbit coupling, which would split Pt 5d."], "caution": "Some of these results are doubtful; see the notes after them.", "values": {"filled_shells": {"Pt 5d": {"electrons_per_atom": 9.4, "centre_eV": -3.35, "lower_mark_eV": -5.0, "upper_mark_eV": -1.8}, "Zn 3d": {"electrons_per_atom": 10.0, "centre_eV": -7.33, "lower_mark_eV": -7.5, "upper_mark_eV": -6.3}}, "states_at_the_fermi_level_per_eV_per_atom": 0.28, "mean_states_per_eV_per_atom_in_ranges_from_the_fermi_level": {"−1.5 to 0 eV": 0.3, "−0.3 to 0 eV": 0.32, "0 to 0.3 eV": 0.27, "0 to 1.5 eV": 0.28}, "shares_at_the_fermi_level_percent": {"Pt 5d": 39, "the rest": 60}, "states_at_the_fermi_level_per_eV_per_atom_of_its_element": {"Pt 5d": 0.22, "Zn 3d": 0.008}}, "structure": {"cell": {"a": 4.515, "b": 5.972, "c": 13.535}, "sites": [["Mg", "2a", 0, 0, 0], ["Mg", "4i", 0, 0, 0.3306], ["Mg", "4j", 0.5, 0, 0.1666], ["Pt", "4h", 0, 0.2443, 0.5], ["Pt", "8l", 0, 0.2531, 0.1637], ["Zn", "2d", 0.5, 0, 0.5]], "relaxed_in": "r²SCAN", "starting_structure": "a calculated one from the Alexandria database"}, "ground_state": {"method": "r²SCAN", "program": "our DFT code", "energy_above_hull_meV_per_atom": 28, "magnetic_order": "none"}, "notes_on_the_results": {"notes": ["Within 1.5 eV of the Fermi level the density of states, per eV and atom and averaged over about 0.1 eV, is highest (0.41) at the lower end of that range. Within 1.5 eV of the Fermi level it is lowest (0.18) at −0.55 eV.", "The rest of the states lies in shells that aren't named, such as most elements' outer s, or in no orbital, as between the atoms. At the Fermi level it is so large that the named shells are a poor description. Most metals' empty p shells aren't projected on, so their neighbours' counts and shares take in part of that weight.", "The remaining notes are on the crystal's structure and ground state.", "Another structure of this formula, one built by analogy with a form of Mg₅Pt₆Cd, in space group Cmmm, lies 27 meV per atom below the crystal."]}, "run_times": {"this_property": ["Our DFT code, r²SCAN single point with density of states (12 atoms, 8×8×8 k-mesh, 15×15×15 k-mesh for the density of states): 66 s on 16 vCPUs (AMD EPYC)."]}}